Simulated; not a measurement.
{"formula": "Sc4IrZnGa2", "space_group": "R-3m", "property": "electric field gradients and quadrupole couplings", "method": {"name": "r²SCAN", "program": "dft", "known_error": "These runs use's own PAW data, which differ from the ground state's."}, "notes": ["The gradients are for atoms at rest. Vzz is the tensor's principal value of largest size. A coupling is the size of eQVzz/h, for the isotope's tabulated quadrupole moment Q (Stone, IAEA, INDC(NDS)-0833, 2021). A site's number counts its element's sites in the structure's order.", "Spin–orbit coupling is left out, which can move the gradients at and beside Ir. In our tests it moved some heavy elements' by next to nothing, and Bi's in Bi₂Se₃ by over half."], "caution": "Some of these results are doubtful; see the notes after them.", "values": {"sites": {"Sc1": {"Vzz_1e21_V_per_m2": -1.4, "asymmetry": 0.0, "isotope": "45Sc", "quadrupole_coupling_size_MHz": 7.47, "highest_NQR_line_MHz": 1.6}, "Sc2": {"Vzz_1e21_V_per_m2": 1.83, "asymmetry": 0.0, "isotope": "45Sc", "quadrupole_coupling_size_MHz": 9.73, "highest_NQR_line_MHz": 2.09}, "Ir": {"Vzz_1e21_V_per_m2": 7.95, "asymmetry": 0.0, "Vzz_axis": "along c (towards a neighbouring Sc)", "isotope": "191Ir", "quadrupole_coupling_size_MHz": 157, "highest_NQR_line_MHz": 78.4}, "Zn": {"Vzz_1e21_V_per_m2": -1.29, "asymmetry": 0.0, "isotope": "67Zn", "quadrupole_coupling_size_MHz": 3.81, "highest_NQR_line_MHz": 1.14}, "Ga": {"Vzz_1e21_V_per_m2": 1.23, "asymmetry": 0.0, "isotope": "69Ga", "quadrupole_coupling_size_MHz": 5.08, "highest_NQR_line_MHz": 2.54}}}, "structure": {"cell": {"a": 4.676, "c": 22.815}, "sites": [["Sc", "6c", 0, 0, 0.1213], ["Sc", "6c", 0, 0, 0.3722], ["Ir", "3a", 0, 0, 0], ["Zn", "3b", 0, 0, 0.5], ["Ga", "6c", 0, 0, 0.2462]], "relaxed_in": "r²SCAN", "starting_structure": "a calculated one from the Alexandria database"}, "ground_state": {"method": "r²SCAN", "program": "dft", "energy_above_hull_meV_per_atom": 22, "magnetic_order": "none"}, "notes_on_the_results": {"notes": ["By Löwdin's projections in the DFT code, Ir's d orbitals hold 8.07 electrons, and dxy + dx²−y² − (dxz + dyz)/2 − dz² is +0.02, with z along the axis of Vzz. These counts move charge from anions to cations, so they compare only between sites with like neighbours, and to about 0.03 electron. A positive imbalance makes Vzz more positive, but uneven p orbitals, which aren't counted, often outweigh it.", "The gradient at Ir is less sure than the known error says.", "At Sc1, Sc2, Zn and Ga, a coarser mesh of k-points may change the gradient by up to a quarter, or by 0.04 × 10²¹ V/m² where it is small."]}, "run_times": {"this_property": ["r²SCAN single point with electric field gradients (8 atoms, 2,916 k-points): 1.7 min on 4 vCPUs (Intel Xeon).", "r²SCAN single point with electric field gradients on a coarser k-mesh as a check (8 atoms, 1,372 k-points): 52 s on 4 vCPUs (Intel Xeon).", "r²SCAN single point (8 atoms, 784 k-points): 20 s on 4 vCPUs (AMD EPYC).", "Together these used 12 vCPU-minutes."]}}